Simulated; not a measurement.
{"formula": "NaP4N7", "space_group": "C2/c", "property": "Bader charges", "method": {"name": "r²SCAN, with Bader's analysis of the density", "program": "our DFT code", "known_error": "In our tests on over 100 crystals, our DFT code's and VASP's mean charges of an element differed by 0.01 e in the median, and by about 0.3 e at most, in perchlorates, where our DFT code's match a calculation with all the electrons."}, "notes": ["A Bader charge is not an oxidation state: in a salt it's usually smaller, and in an alloy it also counts how the atoms share the space.", "Our own script averages the atoms' charges, and gives any maximum of the density on a bond between two like atoms of a non-metal or metalloid to those atoms.", "The remaining notes are on the crystal's structure and ground state.", "The gap in r²SCAN is typically 20 to 30% too narrow, by our tests."], "structure": {"cell": {"a": 12.333, "b": 8.525, "c": 5.146, "beta": 102.67}, "sites": [["Na", "4e", 0, 0.2069, 0.25], ["P", "8f", 0.1225, 0.4188, 0.7864], ["P", "8f", 0.1724, 0.0771, 0.8015], ["N", "4e", 0, 0.521, 0.25], ["N", "8f", 0.1303, 0.0488, 0.07], ["N", "8f", 0.1425, 0.2491, 0.6881], ["N", "8f", 0.1845, 0.4515, 0.1081]], "relaxed_in": "r²SCAN", "starting_structure": "a calculated one from the Materials Project"}, "values": {"mean_charges_e": {"Na": 0.89, "P": 3.65, "N": -2.22}, "mean_basin_volumes_Å3": {"Na": 8.7, "P": 3.4, "N": 15.7}}, "ground_state": {"method": "r²SCAN", "program": "our DFT code", "energy_above_hull_meV_per_atom": 0, "magnetic_order": "none"}, "run_times": {"this_property": ["Our DFT code, r²SCAN single point with Bader charges (24 atoms, 147 k-points): 18 s on 16 vCPUs (AMD EPYC)."]}}